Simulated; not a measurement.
{"formula": "SnBr2", "space_group": "Pnma", "property": "barrier to an ion's migration", "of": {"ion": "Sn", "charge": 2, "mechanism": "vacancy", "path": "the easiest"}, "method": {"name": "HSE06 in a supercell, on paths from nudged elastic bands in the learned potential PET-MAD", "program": "The DFT code, with UPET 0.3.1 and ASE 3.30 for the paths", "known_error": "In our tests on 21 barriers of charged defects in insulators, nearly all of them vacancies, HSE06 missed the measured one by 0.16 eV on average and was too low in 17, where r²SCAN missed by 0.13 eV."}, "notes": ["The barrier is the least energy, above the lowest form of one isolated vacancy, at which the hops that were found join into an endless path. The energy to make the vacancy, its binding to other defects, and zero-point motion are left out.", "The potential's own figures and the size corrections come from structures that the learned potential PET-MAD relaxed and DFT didn't. The potential was trained on r²SCAN, and has no notion of charge.", "Each energy has its own size correction, for the strain between the defect and its periodic copies, which the potential finds in a cell of 288 atoms. By a sum over point charges, the charge's interaction with its copies makes the barrier too high by about 0.5 eV divided by the static permittivity, which wasn't calculated.", "HSE06 samples the supercell's whole zone with one special k-point.", "Within one search, any second potential only recalculates the energies, with no atom moved, and its figures aren't given here.", "The search follows a limited number of forms and hops, and can miss a lower path.", "Fixed settings of the search for hops, unless a run says otherwise: BFGS relaxes the defect's forms to 0.015 eV/Å or for 150 steps, whichever comes first. Each hop is first relaxed halfway along, in up to 5 of the roomiest ways past the atoms in between. Only hops that may bear on a barrier, and a few more, get a band, by one of those ways. Another way gets one only if its middle lies below that band's top, so a lower way can be missed. A band starts with 5 to 9 images between its ends, and has springs of 1 eV/Å² and the improved tangent. FIRE moves it to 0.3 eV/Å or for 25 steps, and then, with its top image climbing and looser limits for the others, to 0.04 eV/Å or for 80 steps. A band that passes a resting place is split there. A top image that hasn't settled is then moved on its own, by BFGS. A hop is given up if its ends relax to other places, if over 0.12 eV/Å is left on its top image, or if an atom jumps over 2.2 Å between images. In a larger cell BFGS relaxes each form and saddle to 0.01 eV/Å or for 110 steps, with a saddle kept from moving along its unstable mode, or along its band if none is found. It counts as lost there if its fastest atom's distance to one of its 4 nearest neighbours changes by over 0.3 Å. Any band still running 120 minutes into the search is stopped, and so is any relaxation at 180 minutes.", "Fixed settings of the denser bands in PET-MAD: up to 12 hops that still have no saddle, and may decide the easiest path or the barrier that was asked for, get such bands from two starts, and keep the lower. Those have 7 to 35 images between their ends, whatever number the run has set, and springs of 5 eV/Å². FIRE moves them whole for up to 250 steps, and only then do their top images climb, by BFGS. They are given up 220 minutes into the search, and in this potential the search's other two limits on time are 180 minutes longer than usual.", "Fixed settings of DFT's correction of a hop: it takes up to 10 quasi-Newton steps, which start from the potential's force constants and move no atom over 0.2 Å. They end once the next is predicted to change the energy by under 0.02 eV, or 0.06 after the last that is allowed, and that change is added. A saddle whose first forces reach 0.15 eV/Å (rms) is also tested by a step off it, if any step is left. HSE06 takes its own such steps after the semilocal functional's, from that one's geometry and force constants wherever it has settled the cell.", "The values leave out spin–orbit coupling.", "The remaining notes are on the crystal's structure and ground state.", "The gap of a halide in r²SCAN+rVV10 is typically 25 to 35% too narrow, by our tests."], "values": {"barrier_eV": 0.89, "path_crosses_the_crystal": "along b", "hops_calculated_in_DFT": [{"between": "two Sn sites", "length_Å": 4.18, "direction": "along b", "saddle_above_the_lowest_form_eV": 0.89}, {"between": "two Sn sites", "length_Å": 4.61, "direction": "in the ac plane", "saddle_above_the_lowest_form_eV": 1.0}], "neighbours_of_the_moving_ion": {"at_the_limiting_saddle": "4 Br at 2.70 to 2.96 Å", "nearest_other_atom_there": "Br at 3.20 Å", "nearest_Br_there_had_they_not_moved": "2.09 to 3.18 Å", "nearest_Br_when_it_is_on_its_lattice_site": "5 at 2.78 to 3.13 Å"}, "size_correction_in_the_barrier_eV": 0.15, "by_the_learned_potential_alone": {"barrier_eV": null, "energies_along_the_limiting_hop_without_size_correction_eV": [0.0, 0.14, 0.45, 0.68, 0.72, 0.7, 0.52, 0.16, 0.0], "limiting_hop_bows_by_Å": 1.0}}, "structure": {"cell": {"a": 8.574, "b": 4.181, "c": 10.433}, "sites": [["Sn", "4c", 0.1246, 0.25, 0.1684], ["Br", "4c", 0.0118, 0.25, 0.6799], ["Br", "4c", 0.3334, 0.25, 0.4483]], "relaxed_in": "r²SCAN+rVV10", "starting_structure": "a calculated one from the Materials Project"}, "ground_state": {"method": "r²SCAN+rVV10", "program": "dft", "energy_above_hull_meV_per_atom": 0, "magnetic_order": "none"}, "notes_on_the_results": {"notes": ["The supercell has 48 atoms and repeats every 12.0 Å, with the crystal's lattice held. The vacancy is made by removing Sn²⁺, against a uniform background charge, so no polaron goes with it. The lattice is r²SCAN+rVV10's, and HSE06's own could give another barrier. Nothing is added to HSE06 for the dispersion forces that the ground state's method has. The potential has no notion of charge, so its own energies may be those of another charge.", "For comparison, r²SCAN+rVV10 by the DFT code puts the limiting saddle 0.95 eV above the same form of the vacancy, with the same correction for the cell's size, where HSE06 has 0.89.", "On the vacancy as r²SCAN+rVV10 had relaxed it, HSE06 found forces of 0.06 eV/Å (rms), and took 1 step, which moved atoms by up to 0.05 Å. On the saddle as r²SCAN+rVV10 had relaxed it, HSE06 found forces of 0.06 eV/Å (rms), and took 1 step, which moved atoms by up to 0.06 Å.", "Of 5 candidate hops, the potential has a finished band for 4. With no correction for the cell's size, it has the limiting hop's top at 0.72 eV. The lowest hops that this calculation left to the potential are one of 4.61 Å, with its top at 0.38 eV; one of 6.02 Å along ⟨122⟩, at 1.37 eV. Those with no finished band include one of 6.23 Å, whose roughly relaxed middle lies at 1.31 eV.", "The potential's own barrier has no value, since the top of a hop that may decide the barrier changes from 0.38 to 1.46 eV between supercells of 48 and 288 atoms. Taken as they stand, its energies give 0.87 eV."]}, "run_times": {"this_property": ["HSE06 single point, 7 runs: from 13 s (12 atoms, 20 k-points) to 49 s (47 atoms, 1 k-point, charged cell) on 16 vCPUs (AMD EPYC), summing to 4.8 min.", "r²SCAN+rVV10 single point, 7 runs: from 7 s (12 atoms, 20 k-points) to 25 s (47 atoms, 1 k-point, charged cell) on 4 vCPUs (AMD EPYC), summing to 2.0 min.", "The learned potential PET-MAD, relaxations and nudged elastic bands for a vacancy's hops, then single points of the smaller cell in PET-OMat (47 atoms, at least 4 paths, minima and saddles relaxed again with 287 atoms): 12 min on 16 vCPUs (AMD EPYC).", "The learned potential PET-MAD, finite-difference Hessian to precondition DFT's steps, 3 runs (47 atoms): 23 to 29 s each on 4 vCPUs (AMD EPYC), summing to 79 s.", "Together these used 4.7 vCPU-hours."]}}